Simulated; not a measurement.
{"formula": "Y2IrSb", "space_group": "Amm2", "property": "Bader charges", "method": {"name": "r²SCAN, with Bader's analysis of the density", "program": "our DFT code", "known_error": "In our tests on over 100 crystals, our DFT code's and VASP's mean charges of an element differed by 0.01 e in the median, and by about 0.3 e at most, in perchlorates, where our DFT code's match a calculation with all the electrons."}, "notes": ["Sites are numbered by element in the order of the structure's list, and are given only where an element's atoms differ by 0.05 e or more.", "A Bader charge is not an oxidation state: in a salt it's usually smaller, and in an alloy it also counts how the atoms share the space.", "Our own script averages the atoms' charges, and gives any maximum of the density on a bond between two like atoms of a non-metal or metalloid to those atoms.", "Electrons between the atoms, as in an electride, count as an atom's unless the density has a maximum there.", "The values leave out spin–orbit coupling."], "values": {"mean_charges_e": {"Y": 1.68, "Ir": -1.96, "Sb": -1.4}, "charges_of_unlike_sites_e": {"Y1": 1.65, "Y2": 1.71}, "mean_basin_volumes_Å3": {"Y": 16.0, "Ir": 32.4, "Sb": 32.6}}, "structure": {"cell": {"a": 4.285, "b": 4.061, "c": 11.156}, "sites": [["Y", "2a", 0, 0, 0], ["Y", "2b", 0.5, 0, 0.291], ["Ir", "2a", 0, 0, 0.747], ["Sb", "2b", 0.5, 0, 0.576]], "relaxed_in": "r²SCAN", "starting_structure": "a calculated one from the Alexandria database"}, "ground_state": {"method": "r²SCAN", "program": "our DFT code", "energy_above_hull_meV_per_atom": 111, "magnetic_order": "none"}, "run_times": {"this_property": ["Our DFT code, r²SCAN single point with Bader charges (4 atoms, 2,112 k-points): 49 s on 4 vCPUs (Intel Xeon)."]}}